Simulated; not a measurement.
{"formula": "Fr4Pa3Si4O17", "space_group": "C2/m", "property": "magnetic ground state among collinear orders", "method": {"name": "r²SCAN", "program": "dft", "known_error": "On compounds of Ce, Yb and the actinides in our tests, it told rightly whether a magnet has a net moment or is an antiferromagnet in 29 of 41, and gave moments to 30 of 43 that have no magnetic order."}, "notes": ["The moments are spins alone, and a site's is that within a sphere whose radius is about 0.4 of its atom's shortest bond.", "A label such as Pa1 counts that element's sites, in the structure's order.", "The values with spin–orbit coupling rest on a further run, with no atom moved and the spins started along c. All the others leave it out.", "The polarisation is averaged over about 0.1 eV.", "Nearly all the compounds of Fr from which the hull is built are copies of like elements' compounds, so a missing competing phase is likelier than usual.", "Few compounds of Pa have been made, so a missing competing phase is likelier than usual.", "A partly filled 5f shell has several states in r²SCAN, and a calculation can end in one that is up to 0.1 eV per atom above the lowest, with another gap and another ranking of the magnetic orders.", "The moments on protactinium are the spins alone, without the orbital moment, which opposes the spin and is usually as large or larger. The real moments on protactinium, and their order, may be quite different, or they may vanish.", "r²SCAN can give a metal moments that are too large, or that the real one lacks, and can choose the wrong order."], "caution": "Some of these results are doubtful; see the notes after them.", "structure": {"cell": {"a": 11.748, "b": 7.619, "c": 12.058, "beta": 107.29}, "sites": [["Fr", "4i", 0.3198, 0, 0.482], ["Fr", "4i", 0.3513, 0, 0.0797], ["Pa", "2a", 0, 0, 0], ["Pa", "4i", 0.051, 0, 0.6872], ["Si", "8j", 0.1594, 0.2949, 0.2326], ["O", "2c", 0, 0, 0.5], ["O", "4i", 0.0931, 0, 0.877], ["O", "4i", 0.386, 0, 0.7857], ["O", "8j", 0.0899, 0.2021, 0.3155], ["O", "8j", 0.1222, 0.204, 0.1049], ["O", "8j", 0.1972, 0.2031, 0.7055]], "relaxed_in": "r²SCAN", "starting_structure": "a guess, made by putting other elements into another crystal's structure, with its cell estimated from like compounds, by learned potentials and a fit to DFT's volumes"}, "values": {"magnetic_order": "ferromagnetic", "kind_of_order_is_decided_in_this_method": false, "net_moment_μB_per_formula_unit": 1.0, "magnetisation_T": 0.023, "site_moments_μB": {"Pa1": 0.04, "Pa2": 0.37}, "spin_polarisation_at_fermi_level_percent": 100, "whole_band_gap_of_the_insulating_spin_eV": 3.73, "with_spin_orbit": {"sizes_of_spin_moments_μB": {"Pa": {"from": 0.05, "to": 0.3}}, "net_spin_moment_μB_per_formula_unit": 0.84}, "without_it_on_the_same_k_points": {"sizes_of_spin_moments_μB": {"Pa": {"from": 0.04, "to": 0.37}}, "net_spin_moment_μB_per_formula_unit": 1.0}, "list_of_orders": [{"order": "parallel spins", "energy_meV_per_magnetic_atom": 0}, {"order": "spins opposed in none of the Pa2–Pa2 pairs at 4.31 Å, half at 7.00 Å and none at 7.98 Å", "energy_meV_per_magnetic_atom": 0.1}, {"order": "spins opposed in none of the Pa2–Pa2 pairs at 4.31 Å, all at 7.00 Å and none at 7.98 Å", "energy_meV_per_magnetic_atom": 0.2}, {"order": "spins opposed in none of the Pa2–Pa2 pairs at 4.31 Å, none at 7.00 Å and all at 7.98 Å", "energy_meV_per_magnetic_atom": 0.9}, {"order": "spins opposed in all of the Pa2–Pa2 pairs at 4.31 Å, all at 7.00 Å and none at 7.98 Å", "energy_meV_per_magnetic_atom": 3.5}]}, "ground_state": {"method": "r²SCAN", "program": "dft", "energy_above_hull_meV_per_atom": 0}, "notes_on_the_results": {"notes": ["By their coarse meshes of k-points, the list's energies can be several meV off.", "The magnetic order is undecided, since the lowest states are too close to rank with confidence. One of them has opposed spins and no net moment, and the values are for another. The pairs that O bridges at over 140° are Pa–O–Pa at 4.31 Å (180°).", "This is the lowest state found from 13 collinear starts. The list's distances and energies, per magnetic atom, are from rougher runs with fewer k-points, on the structure relaxed from parallel spins. With the full k-points, and relaxed only where that promised a gain, the best other state lies 0.1 meV per magnetic atom higher. The list leaves out further states, from +1.0 up. The atoms that count as magnetic here are 2/3 of the Pa.", "The ground state's Fermi level lies less than 0.1 eV above a gap of about 3.4 eV, with 1 electron between them for every 28 atoms, and about 0.3 eV below a gap of about 0.3 eV, with 3 holes between them for every 28 atoms. A functional without exact exchange, or a high symmetry, can spread out a carrier that the real crystal traps. It is a half-metal, with its gap in the minority spin. r²SCAN puts the filled 5f levels of protactinium too high and the empty ones too low, which can close a gap, and then makes its magnetic order and spin polarisation unreliable. Such salts are usually insulators, so the real crystal may well have a gap."]}}